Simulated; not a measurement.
{"formula": "Mg3HgSe4", "space_group": "P-43m", "property": "band gap under pressure", "method": {"name": "r²SCAN+rVV10, from cells of slightly less and more volume with the shape and atoms relaxed, at 0 K", "program": "dft", "known_error": "In our tests of r²SCAN on nine mostly stiff crystals without moments, the gap's dE/d ln V was on average 1.0 eV from the measured one and its dE/dP 7 meV per GPa, though a soft crystal's error per GPa can be many times that."}, "notes": ["The slopes leave out spin–orbit coupling, which can change them.", "The remaining notes are on the crystal's structure and ground state.", "The gap in r²SCAN+rVV10 is typically 20 to 30% too narrow, by our tests.", "With spin–orbit coupling a gap in r²SCAN+rVV10 is usually too narrow, so it needn't be nearer the real one than the gap without."], "structure": {"cell": {"a": 5.979}, "sites": [["Mg", "3c", 0, 0.5, 0.5], ["Hg", "1a", 0, 0, 0], ["Se", "4e", 0.2575, 0.2575, 0.2575]], "relaxed_in": "r²SCAN+rVV10", "starting_structure": "a calculated one, made by putting other elements into a structure from the Materials Project or the Crystallography Open Database and relaxing it with the learned potential PET-OMat"}, "values": {"gap_slope_with_pressure_meV_per_GPa": 56.3, "gap_slope_with_log_volume_eV": -2.88, "least_direct_gap_slope_with_log_volume_eV": -2.88, "hydrostatic_bulk_modulus_GPa": 51.1}, "ground_state": {"method": "r²SCAN+rVV10", "program": "dft", "energy_above_hull_meV_per_atom": 31, "band_gap_eV": 1.84, "band_gap_with_spin_orbit_eV": 1.72, "magnetic_order": "none"}, "notes_on_the_results": {"notes": ["With 2% less and more volume (steps of 0.02 in ln V), and the shape and atoms relaxed, the pressure changes by +1.07 and −0.98 GPa, which is a bulk modulus of 51.1 GPa.", "The r²SCAN+rVV10 gap changes by +57 meV when squeezed and by −58 meV when stretched, so dE/d ln V is −2.88 eV and dE/dP is 56.3 meV per GPa.", "The gap stays direct, so the least direct gap has nearly the same slope."]}, "run_times": {"this_property": ["r²SCAN+rVV10 relaxation in a fixed cell, 2 runs (8 atoms, 256 k-points): 7 s (1 step) and 8 s (2 steps) on 16 vCPUs (AMD EPYC).", "r²SCAN+rVV10 relaxation in a fixed cell (8 atoms, 256 k-points, 3 steps): 23 s on 4 vCPUs (AMD EPYC).", "r²SCAN+rVV10 single point with band energies, 3 runs (8 atoms, 54 k-points, bands at 26 k-points): 9 to 10 s each on 4 vCPUs (AMD EPYC), summing to 28 s.", "Together these used 7.4 vCPU-minutes."]}}